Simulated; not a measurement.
{"formula": "Mg4MnTa3N8", "space_group": "R-3m", "property": "electric field gradients and quadrupole couplings", "method": {"name": "r²SCAN", "program": "dft", "known_error": "In our tests on 74 crystals, none a known magnet or with a U, 83 quadrupole couplings lay typically 10% from the measured ones, but small ones can be far off, and in four salts with nearly degenerate d orbitals Fe's Mössbauer splittings were mostly 1.6 to 3 times too large."}, "notes": ["The gradients are for atoms at rest. Vzz is the tensor's principal value of largest size. A coupling is the size of eQVzz/h, for the isotope's tabulated quadrupole moment Q (Stone, IAEA, INDC(NDS)-0833, 2021). A site's number counts its element's sites in the structure's order.", "Spin–orbit coupling is left out, which can move the gradients at and beside Ta. In our tests it moved some heavy elements' by next to nothing, and Bi's in Bi₂Se₃ by over half.", "The gradients are those of the magnetic state, whose order, uneven filling of the orbitals or slight distortion can give a site a gradient or an asymmetry that the structure's symmetry forbids. Where it makes a site's atoms differ, the largest is given. An NQR line leaves out the hyperfine field of that order, which would split it.", "The remaining notes are on the crystal's structure and ground state.", "r²SCAN can give a metal moments that are too large, or that the real one lacks, and can choose the wrong order."], "caution": "The crystal's structure or ground state is in some doubt; see the notes after the results.", "structure": {"cell": {"a": 6.154, "c": 15.214}, "sites": [["Mg", "3a", 0, 0, 0], ["Mg", "9e", 0.5, 0, 0], ["Mn", "3b", 0, 0, 0.5], ["Ta", "9d", 0.5, 0, 0.5], ["N", "6c", 0, 0, 0.2464], ["N", "18h", 0.1613, 0.8387, 0.0877]], "relaxed_in": "r²SCAN", "starting_structure": "a calculated one from the Alexandria database"}, "values": {"sites": {"Mg1": {"Vzz_1e21_V_per_m2": -0.07, "asymmetry": 0.0, "isotope": "25Mg", "quadrupole_coupling_size_MHz": 0.313, "highest_NQR_line_MHz": 0.094}, "Mg2": {"Vzz_1e21_V_per_m2": 0.08, "asymmetry": 0.72, "isotope": "25Mg", "quadrupole_coupling_size_MHz": 0.394, "highest_NQR_line_MHz": 0.109}, "Mn": {"Vzz_1e21_V_per_m2": 1.66, "asymmetry": 0.0, "Vzz_axis": "along c", "isotope": "55Mn", "quadrupole_coupling_size_MHz": 13.2, "highest_NQR_line_MHz": 3.97}, "Ta": {"Vzz_1e21_V_per_m2": 9.11, "asymmetry": 0.41, "isotope": "181Ta", "quadrupole_coupling_size_MHz": 698, "highest_NQR_line_MHz": 147}, "N1": {"Vzz_1e21_V_per_m2": -0.24, "asymmetry": 0.0, "isotope": "14N", "quadrupole_coupling_size_MHz": 0.119, "highest_NQR_line_MHz": 0.089}, "N2": {"Vzz_1e21_V_per_m2": 0.6, "asymmetry": 0.34, "isotope": "14N", "quadrupole_coupling_size_MHz": 0.298, "highest_NQR_line_MHz": 0.249}}}, "ground_state": {"method": "r²SCAN", "program": "dft", "energy_above_hull_meV_per_atom": 64, "magnetic_order": "ferromagnetic", "kind_of_order_is_decided_in_this_method": false}, "notes_on_the_results": {"notes": ["By Löwdin's projections, Mn's d orbitals hold 5.35 electrons, and dxy + dx²−y² − (dxz + dyz)/2 − dz² is +0.05, with z along the axis of Vzz. These counts move charge from anions to cations, so they compare only between sites with like neighbours, and to about 0.03 electron. A positive imbalance makes Vzz more positive, but uneven p orbitals, which aren't counted, often outweigh it.", "At Mg1, Mg2, Ta, N1 and N2, a coarser mesh of k-points may change the gradient by up to a quarter, or by 0.04 × 10²¹ V/m² where it is small.", "The remaining notes are on the crystal's structure and ground state.", "The magnetic order is undecided, since the lowest states are too close to rank with confidence.", "Without a U, r²SCAN may turn an insulating nitride with moments into a metal: in our tests HSE06 opened a gap of over 0.3 eV in 12 of 40 such metals."]}, "run_times": {"this_property": ["r²SCAN single point with electric field gradients, 2 runs (16 atoms, spin-polarised): 23 s (8×8×8 k-mesh) and 30 s (11×11×11 k-mesh) on 16 vCPUs (AMD EPYC).", "r²SCAN single point (16 atoms, 12×12×12 k-mesh, spin-polarised): 2.1 min on 16 vCPUs (Intel Xeon).", "Together these used 47 vCPU-minutes."]}}